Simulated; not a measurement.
{"formula": "Zn4SeS3", "space_group": "P-43m", "property": "point defect", "of": {"defect": "interstitial Se"}, "method": {"name": "r²SCAN supercell at one k-point, searched from several starting structures in PBEsol, corrected for its size, and set against HSE06's band edges, with the energies of the states that are stable or nearly so from a larger supercell of 96 atoms", "program": "VASP 6.6.1, with our DFT code for the band edges and the permittivity, and pydefect 0.10.1 for the correction", "known_error": "This sort of defect wasn't checked systematically, but donors' levels deeper than 0.1 eV were 0.4 eV from measured ones on average, and anion vacancies' 0.6 eV; formation energies were 0.5 eV off for Schottky and Frenkel pairs, nearly all in halides, and a like calculation of neutral oxygen vacancies was 0.8 eV off; those tests had no larger supercell."}, "notes": ["The remaining notes are on the crystal's structure and ground state.", "The gap in r²SCAN is typically 20 to 30% too narrow, by our tests."], "caution": "Some of these results are doubtful; see the notes after them.", "values": {"host_band_gap_eV": 3.03, "stable_charges": [2, 1, 0], "transition_levels": [{"charges": "+2/+1", "above_valence_band_eV": 0.22, "below_conduction_band_eV": 2.81}, {"charges": "+1/0", "above_valence_band_eV": 0.63, "below_conduction_band_eV": 2.4}], "formation_energy_with_fermi_level_at_valence_band_top_eV": {"+2": 1.75, "+1": 1.97, "0": 2.61, "-1": 5.75, "-2": 8.68}, "formation_energy_with_fermi_level_in_mid_gap_eV": 2.61, "growth_for_these_energies": {"favours_the_defect": "most", "chemical_potentials_from_elements_at_0_K_eV": {"Se": 0.0}, "in_equilibrium_with": ["the phases into which the crystal would decompose, in its place", "elemental Se"]}, "opposite_growth": {"chemical_potentials_from_elements_at_0_K_eV": {"Se": -1.7}, "in_equilibrium_with": ["the phases into which the crystal would decompose, in its place", "elemental Zn", "solid ZnS from the Materials Project"], "adds_to_formation_energy_eV": 1.7}, "unpaired_electrons": {"+2": 0, "+1": 1, "0": 0}, "capture_of_a_carrier": {"charge_before": 1, "captures": "electron", "zero_phonon_line_eV": 2.4, "relaxation_energy_eV": 0.38, "mean_phonon_energy_meV": 33, "huang_rhys_factor": 11.2, "classical_barrier_to_nonradiative_capture_eV": 2.72, "emission_peak_if_radiative_eV": 2.02, "emission_width_at_300_K_eV": 0.35}}, "structure": {"cell": {"a": 5.459}, "sites": [["Zn", "4e", 0.2563, 0.2563, 0.2563], ["Se", "1a", 0, 0, 0], ["S", "3c", 0, 0.5, 0.5]], "relaxed_in": "r²SCAN", "starting_structure": "an ordered model of a disordered alloy, made by putting other elements into a structure from the Materials Project or the Crystallography Open Database and relaxing it with the learned potential PET-OMat"}, "ground_state": {"method": "r²SCAN", "program": "our DFT code", "energy_above_hull_meV_per_atom": 8, "magnetic_order": "none"}, "notes_on_the_results": {"notes": ["Charges from +4 to −2 were calculated, in a supercell of 48 atoms whose images lie 9.5 Å apart. There, at one mean-value k-point, away from Γ, VASP relaxed 49 defect structures with PBEsol, and then, with r²SCAN, the best at each charge that the defect held. A relaxation stops, often at its first step in the second functional, once it is predicted to gain under 4 meV more in the first or 8 meV in the second, and that gain is counted. One that runs out of steps may have up to 50 meV left. The size correction (after Kumagai and Oba) uses a static permittivity of 8.8.", "Aligned by the mean electrostatic potential, HSE06's valence-band top lies 0.42 eV below r²SCAN's, and its conduction-band bottom 0.21 eV above r²SCAN's, whose gap is 2.40 eV with the supercell's settings. Unless it is said below, a deep level stays put while those edges move, so its depth changes by that edge's shift.", "With r²SCAN, VASP also relaxed the states that are stable or nearly so in a larger supercell, of 96 atoms whose images lie 13.4 Å apart, and corrected them likewise. That changed their energies by −0.04 eV at +2, −0.03 eV at +1, +0.02 eV at 0, −0.09 eV at −1 and −0.02 eV at −2. The results include those changes, while the structures, the relaxation that follows a capture and any other state's energy are the first cell's. Counting from the valence-band top, the first cell alone gave (+2/+1) at 0.21 eV; (+1/0) at 0.58 eV.", "No negative state was found to be stable in the gap (though the crossing (0/−2) lies only 0.01 eV inside the conduction band).", "At a charge of 0, it has 1 S at 2.15 Å and 2 Zn at 2.36 to 2.41 Å, and one S atom has moved 1.2 Å away from it. At a charge of +1, with one unpaired electron and 67% of the atoms' spin on one Se and one S, it has 1 S at 2.10 Å and 2 Zn at 2.43 to 2.52 Å, and one S atom has moved 1.2 Å away from it. At a charge of +2, it has 1 S at 2.24 Å, 1 Zn at 2.39 Å and 1 Se at 2.39 Å, and one Zn atom has moved 1.3 Å away from it.", "At a charge of −2 it or the atoms near it can rearrange, but the best such structure that was found misses being stable by 0.02 eV where it comes nearest: it has 3 Zn at 2.31 Å, and 3 S atoms have moved 0.7 to 0.8 Å away from it.", "These energies put the crystal 8 meV per atom above its competing phases of other formulas, which is within the functional's error, so it is taken as level with them, which narrows the chemical potentials' range or fixes them.", "At a charge of +1 the defect can capture an electron from the conduction-band bottom, which frees 2.40 eV. The atoms then move, by 2.6 amu^½ Å in mass-weighted distance, and give 0.38 eV to phonons, so the emission peaks at 2.02 eV. Of that relaxation, 0.12 eV is the correction for the cell's size, mostly for the ions' polarisation beyond it. The motion and its forces are only those within the cell. By the forces that set off that motion, the phonons' mean energy is 33 meV, and so the Huang–Rhys factor is 11. That makes the band 0.26 eV wide at half its height in the cold, and 0.35 eV at 300 K. The two states' parabolas cross 2.7 eV up, which is the classical barrier to capture without light. Any error in HSE06's gap passes into these energies. Stiff modes rule the phonons' mean energy, so the Huang–Rhys factor is a lower bound. In our tests in GaN, this method's emission peaks were 0.15 to 0.9 eV too low.", "That near the valence-band top, and at so high a charge, (+2/+1) may not lie in the gap at all, given the error of the correction for the cell's size.", "With the Fermi level at the valence-band top, the formation energy is 3.45 eV at a charge of +4 and 2.88 eV at +3. By these runs those charges are never stable, and in a larger cell the defect may not keep them.", "The level (+2/+1) lies inside r²SCAN's own valence band, and would leave the gap if it moved with that edge to HSE06's. Each charge's spin was chosen in PBEsol, at a k-point that splits degenerate levels, so a higher one may be the true one. Only its likeliest places were calculated, so a lower one may have been missed. Only the nearest neighbours are listed, so longer bonds may be left out. HSE06 often makes so wide a gap too narrow, by a few tenths of an eV or, in the widest, by over 2 eV, so levels may lie further from one edge or both than is given, and one just inside the true gap may be missed. The edges' error also passes into the formation energies of charged states, and of those with a shallow or localised carrier."]}, "run_times": {"this_property": ["Our DFT code, r²SCAN single point (8 atoms, 54 k-points): 4 s on 4 vCPUs (AMD EPYC).", "Our DFT code, HSE06 single point with band energies (8 atoms, 54 k-points, bands at 1 k-point): 17 s on 16 vCPUs (AMD EPYC).", "Our DFT code, r²SCAN single point with band energies (8 atoms, 108 k-points, bands at 4 k-points): 7 s on 4 vCPUs (AMD EPYC).", "Our DFT code, r²SCAN DFPT Γ-point phonons, permittivity and Born charges with their ground state (8 atoms, 5×5×5 k-mesh, 5×5×5 k-mesh for the density and further k-points of its own for the field's response): 19 s on 16 vCPUs (AMD EPYC).", "pydefect, finite-size charge corrections, 54 runs: 2 to 4 s each on 4 vCPUs, summing to 2.1 min.", "Its runs, timed or not, include those on the perfect crystal, and any on an element, but not those behind its hull of competing phases."]}}